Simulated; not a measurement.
{"formula": "Na2ReCl6", "space_group": "R-3", "property": "band gap and magnetic moments under pressure", "method": {"name": "r²SCAN+rVV10, from cells of slightly less and more volume with the shape and atoms relaxed, at 0 K", "program": "dft", "known_error": "In our tests of r²SCAN on nine mostly stiff crystals without moments, the gap's dE/d ln V was on average 1.0 eV from the measured one and its dE/dP 7 meV per GPa, though a soft crystal's error per GPa can be many times that, and those tests say nothing of a magnet's slopes."}, "notes": ["Its molecules, chains or layers are only weakly bound to one another, so the modulus, and any slope per GPa, is rough.", "The slopes leave out spin–orbit coupling, which can change them.", "The remaining notes are on the crystal's structure and ground state.", "Without a U, the gap in r²SCAN+rVV10 of a compound with moments on an open d shell can be several times too narrow.", "With spin–orbit coupling a gap in r²SCAN+rVV10 is usually too narrow, so it needn't be nearer the real one than the gap without.", "The magnetic orders were compared without spin–orbit coupling, which is strong on Re, and can change which is lowest.", "r²SCAN+rVV10 can choose the wrong magnetic order, or give one to a crystal that really has none."], "caution": "Some of these results are doubtful; see the notes after them.", "values": {"gap_slope_with_pressure_meV_per_GPa": -89.3, "gap_slope_with_log_volume_eV": 1.35, "least_direct_gap_slope_with_log_volume_eV": 0.95, "log_moment_slope_with_log_volume": 0.06, "hydrostatic_bulk_modulus_GPa": 15.1}, "structure": {"cell": {"a": 6.692, "c": 16.717}, "sites": [["Na", "6c", 0, 0, 0.3121], ["Re", "3a", 0, 0, 0], ["Cl", "18f", -0.0361, 0.2695, 0.9183]], "relaxed_in": "r²SCAN+rVV10", "starting_structure": "a calculated one, made by putting other elements into a structure from the Materials Project or the Crystallography Open Database and relaxing it with the learned potential PET-OMat"}, "ground_state": {"method": "r²SCAN+rVV10", "program": "dft", "energy_above_hull_meV_per_atom": 12, "band_gap_eV": 1.91, "band_gap_with_spin_orbit_eV": 1.73, "magnetic_order": "antiferromagnetic"}, "notes_on_the_results": {"notes": ["With 2% less and more volume (steps of 0.02 in ln V), and the shape and atoms relaxed, in the same magnetic order, the pressure changes by +0.33 and −0.27 GPa, which is a bulk modulus of 15.1 GPa. Each 1% of volume changes a by 0.21% and c by 0.59%.", "The r²SCAN+rVV10 gap changes by −28 meV when squeezed and by +26 meV when stretched, so dE/d ln V is 1.35 eV and dE/dP is −89.3 meV per GPa.", "The least direct gap changes by −20 meV when squeezed and by +18 meV when stretched, so its dE/d ln V is 0.95 eV and its dE/dP is −63.0 meV per GPa.", "The integral of the spin density's size, which is 0.36 μB per atom, changes by −0.13% when squeezed and by +0.12% when stretched, so d ln m/d ln V is 0.06.", "A slope of under 1 eV in the volume is within the method's error, so even its sign is unsure.", "The remaining notes are on the crystal's structure and ground state.", "The crystal lies 12 meV per atom above another structure of this formula, one from Alexandria in space group P2_1/c."]}, "run_times": {"this_property": ["r²SCAN+rVV10 relaxation in a fixed cell, 11 runs (18 atoms, 96 k-points, spin-polarised): from 20 s (3 steps) to 62 s (4 steps) on 16 vCPUs, summing to 7.8 min.", "r²SCAN+rVV10 single point with band energies, 3 runs (18 atoms, 96 k-points, bands at 49 k-points, spin-polarised): 29 to 41 s each on 16 vCPUs (Intel Xeon), summing to 1.8 min.", "Together these used 2.6 vCPU-hours."]}}